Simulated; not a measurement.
{"formula": "Na2CaZrSi2O7F2", "space_group": "P2_1/c", "property": "point defect", "of": {"defect": "P on Si's site", "site": ["Si", "4e", 0.097, 0.1193, 0.6697]}, "method": {"name": "HSE06 supercell at one k-point, with the atoms held where r²SCAN left them after a search in PBEsol, and corrected for its size", "program": "VASP 6.6.1, with our DFT code for the band gap and the permittivities, and pydefect 0.10.1 for the correction"}, "notes": ["Only the nearest neighbours are listed, so longer bonds may be left out.", "The remaining notes are on the crystal's structure and ground state.", "The gap in r²SCAN is typically 20 to 30% too narrow, by our tests."], "caution": "Some of these results are doubtful; see the notes after them.", "values": {"host_band_gap_eV": 6.73, "stable_charges": [1, -1], "transition_levels": [{"charges": "+1/-1", "above_valence_band_eV": 5.15, "below_conduction_band_eV": 1.58}]}, "structure": {"cell": {"a": 7.276, "b": 10.495, "c": 10.018, "beta": 89.93}, "sites": [["Na", "4e", 0.1139, 0.0743, 0.1182], ["Na", "4e", 0.3721, 0.5648, 0.3781], ["Ca", "4e", 0.1278, 0.7017, 0.1076], ["Zr", "4e", 0.3735, 0.197, 0.3892], ["Si", "4e", 0.097, 0.1193, 0.6697], ["Si", "4e", 0.3457, 0.6203, 0.8345], ["O", "4e", 0.1253, 0.6507, 0.8382], ["O", "4e", 0.1343, 0.5194, 0.226], ["O", "4e", 0.1625, 0.143, 0.5156], ["O", "4e", 0.1666, 0.2363, 0.7648], ["O", "4e", 0.381, 0.0245, 0.2861], ["O", "4e", 0.4126, 0.6464, 0.9859], ["O", "4e", 0.4221, 0.7285, 0.7333], ["F", "4e", 0.1331, 0.611, 0.5168], ["F", "4e", 0.3742, 0.1267, 0.9879]], "relaxed_in": "r²SCAN", "starting_structure": "a measured one from the Crystallography Open Database"}, "ground_state": {"method": "r²SCAN", "program": "our DFT code", "energy_above_hull_meV_per_atom": 0, "magnetic_order": "none"}, "notes_on_the_results": {"notes": ["Charges from +1 to −1 were calculated, in a supercell of 120 atoms whose images lie 12.4 Å apart. There, at one mean-value k-point, away from Γ, VASP relaxed 13 defect structures with PBEsol, and then, with r²SCAN, the best at each charge that the defect held. A relaxation stops, often at its first step in the second functional, once it is predicted to gain under 4 meV more in the first or 8 meV in the second, and that gain is counted. One that runs out of steps may have up to 50 meV left. The size correction (after Kumagai and Oba) uses a static permittivity of 7.4 to 13.1 by axis. Of two sites it is on the one that is lowest at a charge of +1, by 0.24 eV in PBEsol. Its other charges were started only there, and on another site its levels may differ.", "VASP then ran HSE06 on four of the defect's structures and on the perfect cell, with the atoms held. Those are the states that were stable in r²SCAN or might become so, and the hybrid hasn't tested any other charge. The valence-band top is the perfect cell's highest level, moved by r²SCAN's step from its k-point to the true top, and the gap of 6.7 eV is HSE06's by our DFT code.", "As the Fermi level rises through the gap, the defect's charge goes from +1 to −1. (+1/−1) lies 5.15 eV above the valence-band top and 1.58 eV below the conduction-band bottom. It takes more than one electron at once (negative U), and there the charge 0 lies 0.83 eV higher.", "Counting from the valence-band top, the study from r²SCAN's energies, in the same gap, has (+1/−1) at 5.08 eV.", "At a charge of +1, it has 4 O at 1.50 to 1.57 Å, where Si had 4 O at 1.59 to 1.65 Å. At a charge of −1, it has 3 O at 1.55 to 1.61 Å, where Si had 4 O at 1.59 to 1.65 Å (of which 1 O is now 3.02 Å away), and lies 1.2 Å off the site.", "HSE06 often makes so wide a gap too narrow, by a few tenths of an eV or, in the widest, by over 2 eV, so levels may lie further from one edge or both than is given, and one just inside the true gap may be missed."], "on_the_method": {"known_error": "Twenty donors' levels were 0.13 eV from measured ones on average, but the eight deeper than 0.1 eV were 0.3 off and the worst 1.2."}}, "run_times": {"this_property": ["Our DFT code, r²SCAN single point (60 atoms, 16 k-points): 8 s on 16 vCPUs (AMD EPYC).", "Our DFT code, HSE06 single point with band energies (60 atoms, 12 k-points, bands at 3 k-points): 5.2 min on 32 vCPUs (Intel Xeon).", "Our DFT code, r²SCAN single point with band energies (60 atoms, 36 k-points, bands at 4 k-points): 39 s on 16 vCPUs (Intel Xeon).", "Our DFT code, r²SCAN DFPT Γ-point phonons, permittivity and Born charges with their ground state (60 atoms, 16 k-points, further k-points of its own for the field's response): 7.2 min on 16 vCPUs (Intel Xeon).", "pydefect, finite-size charge corrections, 21 runs: 2 to 4 s each on 4 vCPUs, summing to 58 s.", "Its runs, timed or not, include those on the perfect crystal, and the semilocal search for the defect's structures."]}}